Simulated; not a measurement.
{"formula": "CsKCaF4", "space_group": "I4mm", "property": "relaxed structure and formation energy", "method": {"name": "r²SCAN", "program": "dft", "known_error": "On oxides and halides in our tests, it missed measured formation enthalpies by 0.07 eV per atom and volumes by 1% on average. Its competing phases and elements may have used any of our builds. Put on one zero, their energies agreed within 0.13 meV per atom in nine of ten, but about one magnetic run in fifty ended in another state."}, "notes": ["A learned potential took the relaxation's first steps, and DFT finished it. No distortion of lower symmetry was looked for, except any that an order of spins or orbitals brings, so the crystal may be unstable against one.", "The hull is built from a list of measured and predicted phases of these elements, in the same method. Most of those were relaxed by a learned potential and then loosely by DFT, which in a few left the potential's cell as it was.", "A label such as F1 counts that element's sites, in the structure's order.", "The formation energy is relative to bcc Cs, bcc K, fcc Ca and F₂ molecules.", "Our list of phases has no other structure of this formula, so none was compared.", "The gap of a halide in r²SCAN is typically 25 to 35% too narrow, by our tests."], "values": {"formation_energy_eV_per_atom": -3.462, "energy_above_hull_meV_per_atom": 46, "cohesive_energy_eV_per_atom": 4.48, "band_gap_eV": 6.83, "gap_is_direct": false, "least_direct_gap_eV": 6.85, "density_g_per_cm3": 3.42, "volume_Å3_per_atom": 19.95, "magnetic_order": "none", "dimensions_of_bonding": 3, "is_polar": true, "nearest_neighbours_Å": {"Ca–F": 2.2, "Cs–F": 2.75, "K–F": 2.8}, "neighbours": {"Cs": "9 F (1 at 2.75, 4 at 3.14 and 4 at 3.17 Å)", "K": "9 F (1 at 2.80, 4 at 2.92 and 4 at 3.14 Å)", "Ca": "6 F (1 at 2.20, 4 at 2.22 and 1 at 2.29 Å) [CaF₆ octahedron, angles 87 to 93°]", "F1": "1 Ca at 2.29 Å, 1 K at 2.80 Å and 4 Cs at 3.14 Å", "F2": "1 Ca at 2.20 Å, 1 Cs at 2.75 Å and 4 K at 3.14 Å", "F3": "2 Ca at 2.22 Å (174° apart), 2 K at 2.92 Å and 2 Cs at 3.17 Å"}, "shortest_distances_of_other_pairs_Å": {"K–Ca": 3.73, "Cs–Ca": 3.8}, "lowest_mixture_of_other_formulas": [{"formula": "CsCaF3", "space_group": "Pm-3m", "share_of_atoms": 0.714, "formation_energy_eV_per_atom": -3.74, "structure_is_from": "the Materials Project"}, {"formula": "KF", "space_group": "Fm-3m", "share_of_atoms": 0.286, "formation_energy_eV_per_atom": -2.929, "structure_is_from": "the Materials Project"}], "energy_above_that_mixture_meV_per_atom": 46}, "structure": {"cell": {"a": 4.435, "c": 14.204}, "sites": [["Cs", "2a", 0, 0, 0], ["K", "2a", 0, 0, 0.2931], ["Ca", "2a", 0, 0, 0.6509], ["F", "2a", 0, 0, 0.49], ["F", "2a", 0, 0, 0.8061], ["F", "4b", 0, 0.5, 0.1592]], "relaxed_in": "r²SCAN", "before_relaxation": {"source": "a calculated one from the Alexandria database", "space_group": "I4mm", "cell": {"a": 4.501, "c": 14.36}, "sites": [["Cs", "2a", 0, 0, 0], ["K", "2a", 0, 0, 0.2959], ["Ca", "2a", 0, 0, 0.6522], ["F", "2a", 0, 0, 0.4908], ["F", "2a", 0, 0, 0.8073], ["F", "4b", 0, 0.5, 0.1584]]}}, "notes_on_the_results": {"notes": ["Through its 6 F, Ca shares corners with 4 Ca (Ca–F–Ca 174°). That count leaves out Cs and K.", "No moments survive from a start with parallel spins.", "The band gap is indirect, from a point near k = (0.24, 0, 0) to Γ. The least direct gap lies at Γ. Here k is in the reciprocal axes of the conventional cell."]}, "run_times": {"relaxation_and_ground_state": ["The learned potential PET-MAD, first guess at the structure, which DFT may not use (7 atoms): 13 s on 4 vCPUs (AMD EPYC).", "r²SCAN single point, 2 runs (7 atoms): 11 s (75 k-points, spin-polarised) and 11 s (288 k-points) on 4 vCPUs (Intel Xeon).", "r²SCAN relaxation (7 atoms, 75 k-points, 4 steps): 13 s on 4 vCPUs (Intel Xeon).", "r²SCAN single point with band energies, 2 runs (7 atoms, 75 k-points): 13 s (bands at 55 k-points) and 13 s (bands at 14 k-points) on 4 vCPUs (Intel Xeon).", "Together these used 4.9 vCPU-minutes."]}}